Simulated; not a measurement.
{"formula": "Ti4GaP", "space_group": "P4/mcc", "property": "Bader charges", "method": {"name": "r²SCAN, with Bader's analysis of the density", "program": "our DFT code", "known_error": "In our tests on over 100 crystals, our DFT code's and VASP's mean charges of an element differed by 0.01 e in the median, and by about 0.3 e at most, in perchlorates, where our DFT code's match a calculation with all the electrons."}, "notes": ["A Bader charge is not an oxidation state: in a salt it's usually smaller, and in an alloy it also counts how the atoms share the space.", "Our own script averages the atoms' charges, and gives any maximum of the density on a bond between two like atoms of a non-metal or metalloid to those atoms.", "Electrons between the atoms, as in an electride, count as an atom's unless the density has a maximum there."], "structure": {"cell": {"a": 6.091, "c": 4.989}, "sites": [["Ti", "8m", 0.1616, 0.3547, 0], ["Ga", "2a", 0, 0, 0.25], ["P", "2c", 0.5, 0.5, 0.25]], "relaxed_in": "r²SCAN", "starting_structure": "a calculated one from the Alexandria database"}, "values": {"mean_charges_e": {"Ti": 0.79, "Ga": -1.45, "P": -1.7}, "mean_basin_volumes_Å3": {"Ti": 13.4, "Ga": 19.9, "P": 18.9}}, "ground_state": {"method": "r²SCAN", "program": "our DFT code", "energy_above_hull_meV_per_atom": 86, "magnetic_order": "none"}, "run_times": {"this_property": ["Our DFT code, r²SCAN single point with Bader charges (12 atoms, 448 k-points): 33 s on 4 vCPUs (Intel Xeon)."]}}